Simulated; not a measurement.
{"formula": "La2Pu2O7", "space_group": "Fd-3m", "property": "magnetic ground state among collinear orders", "method": {"name": "r²SCAN+U (U = 1 eV on Pu)", "program": "dft", "known_error": "Our tests don't give its error for the magnetic order of a compound of Np or Pu, and it can choose the wrong order, or give one to a crystal that really has none."}, "notes": ["The moments are spins alone, and a site's is that within a sphere whose radius is about 0.4 of its atom's shortest bond.", "A label such as O2 counts that element's sites, in the structure's order.", "The values with spin–orbit coupling rest on a further run, with no atom moved and the spins started along c. All the others leave it out. A small change in an actinide's spin doesn't show that the coupling matters little.", "The moments on plutonium are the spins alone, without the orbital moment, which opposes the spin and is usually as large or larger. The real moments on plutonium, and their order, may be quite different, or they may vanish.", "With spin–orbit coupling a gap in r²SCAN+U is usually too narrow, so it needn't be nearer the real one than the gap without."], "caution": "Some of these results are doubtful; see the notes after them.", "values": {"magnetic_order": "ferromagnetic", "kind_of_order_is_decided_in_this_method": true, "net_moment_μB_per_formula_unit": 8.0, "magnetisation_T": 0.54, "site_moments_μB": {"Pu": 3.57, "O2": -0.04}, "with_spin_orbit": {"sizes_of_spin_moments_μB": {"Pu": 3.39}, "net_spin_moment_μB_per_formula_unit": 7.69}, "without_it_on_the_same_k_points": {"sizes_of_spin_moments_μB": {"Pu": 3.57}, "net_spin_moment_μB_per_formula_unit": 8.0}, "list_of_orders": [{"order": "parallel spins", "energy_meV_per_magnetic_atom": 0}, {"order": "spins opposed in 1/4 of the Pu–Pu pairs at 3.94 Å and half at 6.83 Å", "energy_meV_per_magnetic_atom": 5.9}, {"order": "spins opposed in 1/3 of the Pu–Pu pairs at 3.94 Å and 2/3 at 6.83 Å", "energy_meV_per_magnetic_atom": 7.2}, {"order": "spins opposed in 2/3 of the Pu–Pu pairs at 3.94 Å and 1/3 at 6.83 Å", "energy_meV_per_magnetic_atom": 13.4}]}, "structure": {"origin_choice": 2, "cell": {"a": 11.154}, "sites": [["La", "16c", 0, 0, 0], ["Pu", "16d", 0.5, 0.5, 0.5], ["O", "8a", 0.125, 0.125, 0.125], ["O", "48f", 0.4072, 0.125, 0.125]], "relaxed_in": "r²SCAN+U (U = 1 eV on Pu)", "starting_structure": "a calculated one from the Alexandria database"}, "ground_state": {"method": "r²SCAN+U", "program": "dft", "energy_above_hull_meV_per_atom": 23}, "notes_on_the_results": {"notes": ["By their coarse meshes of k-points, the list's energies can be several meV off.", "This is the lowest state found from eight collinear starts. The list's distances and energies, per Pu, are from rougher runs with fewer k-points, on the structure relaxed from parallel spins. With the two compared states relaxed and with the full k-points, the best other state lies 5.7 meV per Pu higher. The list leaves out further states, from +13.4 up.", "An order of the f orbitals shifts atoms by up to 0.04 Å, which is averaged out in the structure that is given. Before that averaging, Pu has 6 O (2 at 2.21, 2 at 2.23 and 2 at 2.24 Å).", "The electrons with a U may settle in several states, and this is the lowest that a search found in this cell. The orbitals with a U have less symmetry than the starting structure, and the atoms were free to follow."]}}